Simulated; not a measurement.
{"formula": "La2YAg", "space_group": "P4mm", "property": "plasma frequency and Fermi velocity", "method": {"name": "r²SCAN", "program": "The DFT code and BoltzTraP2 26.3.1", "known_error": "In our tests on 28 metals, its plasma frequencies missed the measured ones by 13% in the median and were mostly too high, most of all in the magnets Fe and FeSn, at 1.7 and 2.6 times the measured."}, "notes": ["BoltzTraP2 interpolated the bands from 1368 irreducible k-points. The sums over the Fermi surface are at 300 K, without spin–orbit coupling. The plasma frequency is Drude's, unscreened. All electrons are taken to have one mean free path λ, which isn't calculated. Correlations that make electrons heavier are left out.", "These are the figures of the magnetic order that is given, and can change much with that order.", "The remaining notes are on the crystal's structure and ground state.", "r²SCAN can give a metal moments that are too large, or that the real one lacks, and can choose the wrong order."], "values": {"plasma_frequency_eV": 2.96, "rms_fermi_velocity_1e5_m_per_s": 3.43, "resistivity_times_mean_free_path_1e-16_ohm_m2": 20.7, "lowest_plasma_frequency_eV": 1.01, "highest_plasma_frequency_eV": 3.55, "resistivity_times_mean_free_path_along_best_axis_1e-16_ohm_m2": 14.5, "resistivity_times_mean_free_path_along_worst_axis_1e-16_ohm_m2": 135}, "structure": {"cell": {"a": 3.729, "c": 8.989}, "sites": [["La", "1a", 0, 0, 0], ["La", "1b", 0.5, 0.5, 0.2995], ["Y", "1a", 0, 0, 0.5856], ["Ag", "1b", 0.5, 0.5, 0.7681]], "relaxed_in": "r²SCAN", "starting_structure": "a calculated one from the Alexandria database"}, "ground_state": {"method": "r²SCAN", "program": "dft", "energy_above_hull_meV_per_atom": 14, "magnetic_order": "antiferromagnetic"}, "notes_on_the_results": {"notes": ["The plasma frequency is 3.55 eV in the ab plane and 1.01 along c, with a root mean square of 2.96. On their own k-mesh, these sums have 0.89 states per eV and atom at the Fermi level.", "The resistivity times λ is 14.5 × 10⁻¹⁶ Ω m² in the ab plane and 135 along c, with a harmonic mean of 20.7."]}, "run_times": {"this_property": ["r²SCAN single point with band energies, 10 runs (8 atoms, 900 k-points, spin-polarised): from 55 s (bands at 240 k-points) to 2.0 min (bands at 684 k-points) on 16 vCPUs (AMD EPYC), summing to 15 min.", "BoltzTraP2, band interpolation and Boltzmann transport, 5 runs (8 atoms, 16 bands): from 4 s (45 irreducible k-points) to 23 s (1,368 irreducible k-points) on 4 vCPUs (AMD EPYC), summing to 46 s.", "Together these used 4.0 vCPU-hours."]}}